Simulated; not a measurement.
{"title": "The resistivity that dilute Ga adds to CuAl2", "method": "Plane-wave PAW DFT in our DFT code, at 570 eV with a Fermi–Dirac smearing of 0.1 eV. In a small cell of 96 sites, r²SCAN relaxed each defect from one or more shaken starts with no symmetry, and the lowest end was searched for lower electronic and magnetic states in each functional but LAK, which is run without spin, and only where r²SCAN finds no moment. A moment that gains under 0.01 eV is dropped. That form, and up to two within 0.2 eV of it, were then relaxed with their symmetry held in a large cell of 192 sites at the crystal's own lattice, which chose between them. The resistivity is that of a lone defect in the infinite metal, to all orders in the large cell's self-consistent potential (on 3×3×3 k-points), and is averaged over its equivalent sites and orientations. One at.% is one defect for each 100 of the crystal's atoms. PBEsol, RPBE and LAK take the same structure, scaled to their own volume of the crystal. It's the cold, dilute limit, with no phonons, clusters or Kondo effect, and with no spin–orbit coupling unless that is named.", "our tests": "In our r²SCAN tests on about ten symmetric defects in six good metals, a denser mesh or a smearing of 0.04 eV changed the resistivity by at most 2%, and a cell of half the size by at most 4% (or 5% for one very weak scatterer). On 28 impurities' places, about twice as many fresh starts of the same kinds found nothing lower by more than about 0.01 eV, but other kinds of start often did. The functionals' spread is no bound on the error. Where H, B, C, N, O, F, P, S, Cl or Ar stands for a host atom, it was also searched from farther off that site. That found a lower form or pair at about one site in five, as their records say. Other guests had that search only in a few roomy hosts. About 600 of the searched sites also had a wider search in VASP, which led to a still lower form or pair at about 4% of them, so some of the rest probably have one too.", "lab check": "This method passed its lab check on elemental metals. The main method differed from the measured residual resistivities of 67 solutes and vacancies, in 12 elemental metals, by 30% on average, where our limit for passing is 35%. The 6 vacancies were off by a factor of 1.6 on average (5 too high), and the 12 solutes in cobalt by a factor of 1.6 on average (11 too low). The worst was a magnetic solute, too low by a factor of 4.9 in r²SCAN, but within a quarter in three other functionals. The main method differed from 6 less certain values, among them Ru's only two, by a factor of 2.3 on average. We found no measurement for Rh, Ir or a compound.", "host": {"formula": "CuAl2", "structure": "θ phase", "space group": "I4/mcm (140)", "a, b and c in r²SCAN, Å": [6.001, 6.001, 4.8]}, "defects": [{"defect": "Ga on the Cu site", "the added resistivity in the dilute limit, in µΩ·cm per at.%, as a mean over directions": {"r²SCAN": 1.15, "PBEsol": 1.01, "RPBE": 0.935, "LAK": 1.19}, "the methods' range, as % of their mean": 24, "that resistivity along each axis, in r²SCAN": {"a": 1.22, "c": 1.01}, "that resistivity from the small cell, in r²SCAN": {"relaxed": 1.17, "with the host's atoms left on their sites": 1.91}, "the relaxed defect, in r²SCAN": {"nearest atoms' distances from it, Å (and those of their sites in the perfect crystal)": ["2 Cu at 2.38 (2.40)", "8 Al at 2.66 (2.56)"], "largest move of a host atom, Å": 0.11, "swelling of the crystal at a fixed number of sites, Å³, from the stress": 7.3, "Bader charge, e": -1.63, "host atoms' median Bader charges, e": {"Cu": -2.11, "Al": 1.06}}, "search": {"starts": 1}}, {"defect": "Ga on the Al site", "the added resistivity in the dilute limit, in µΩ·cm per at.%, as a mean over directions": {"r²SCAN": 0.412, "PBEsol": 0.343, "RPBE": 0.304, "LAK": 0.328}, "the methods' range, as % of their mean": 31, "that resistivity along each axis, in r²SCAN": {"a": 0.428, "c": 0.38}, "that resistivity from the small cell, in r²SCAN": {"relaxed": 0.409, "with the host's atoms left on their sites": 0.357}, "the relaxed defect, in r²SCAN": {"nearest atoms' distances from it, Å (and those of their sites in the perfect crystal)": ["4 Cu at 2.57 (2.57)", "1 Al at 2.65 (2.67)", "2 Al at 2.86 (2.87)", "4 Al at 3.07 (3.05)", "2 Al at 3.20 (3.18)"], "largest move of a host atom, Å": 0.03, "swelling of the crystal at a fixed number of sites, Å³, from the stress": 0.7, "Bader charge, e": -0.27, "host atoms' median Bader charges, e": {"Cu": -2.11, "Al": 1.05}}, "search": {"starts": 1}}], "where it sits": {"about": "Each place's energy over the lowest one's, in eV, with any host atom that it replaces returned to the crystal. Vibrations are left out, and this doesn't say how much dissolves. The energies depend on the host's chemical potentials, and are given at the two outer bounds, where one of its own point defects costs nothing. A compound that forms a second phase first can stop an eV or more short of either. A functional is left out if those defects lack it, or if in it they would form by themselves. A place that is lowest at both bounds is lowest at any composition, and otherwise these don't settle it.", "at the bound that is rich in Cu": {"on the Cu site": {"r²SCAN": 1.07, "PBEsol": 1.09, "RPBE": 0.99}, "on the Al site": {"r²SCAN": 0.0, "PBEsol": 0.0, "RPBE": 0.0}}, "at the bound that is rich in Al": {"on the Cu site": {"r²SCAN": 0.0, "PBEsol": 0.0, "RPBE": 0.0}, "on the Al site": {"r²SCAN": 0.26, "PBEsol": 0.25, "RPBE": 0.14}}, "halfway between those": {"on the Cu site": {"r²SCAN": 0.4, "PBEsol": 0.42, "RPBE": 0.43}, "on the Al site": {"r²SCAN": 0.0, "PBEsol": 0.0, "RPBE": 0.0}}}, "series": ["The resistivity of Ga in place of an atom in conductors for wiring", "The resistivity of foreign atoms on the Cu site of CuAl2", "The resistivity of foreign atoms on the Al site of CuAl2"], "structures, in r²SCAN": {"crystal": {"primitive vectors, Å": [[0.0, 0.0, -4.8004], [3.0007, -3.0007, -2.4002], [-3.0007, -3.0007, 2.4002]], "atoms, Å": ["Cu 0 0 -1.2001", "Cu 0 0 -3.6003", "Al 0.9557 -2.045 -2.4002", "Al -0.9557 -3.9564 -2.4002", "Al -0.9557 -2.045 0", "Al 0.9557 -3.9564 -4.8004"], "supercell, in primitive vectors": [[4, -2, 2], [2, -2, -2], [0, 2, -2]]}, "Ga on the Cu site": {"place in the crystal, Å": [0.0, 0.0, -1.2], "nearest atoms, from there": ["Ga 0 0 0", "Cu 0 0 -2.382", "Cu 0 0 2.382", "Al 0.986 -2.137 -1.247", "Al -0.986 -2.137 1.247", "Al 0.986 2.137 1.247", "Al 2.137 -0.986 1.247", "Al 2.137 0.986 -1.247", "Al -0.986 2.137 -1.247", "Al -2.137 0.986 1.247", "Al -2.137 -0.986 -1.247", "Al -0.953 -2.052 -3.596", "Al -2.052 0.953 -3.596", "Al -0.953 2.052 3.596", "Al -2.052 -0.953 3.596", "Al 2.052 0.953 3.596", "Al 0.953 -2.052 3.596", "Al 2.052 -0.953 -3.596", "Al 0.953 2.052 -3.596"]}, "Ga on the Al site": {"place in the crystal, Å": [0.956, -2.045, -2.4], "nearest atoms, from there": ["Ga -0.025 -0.025 0", "Cu -0.962 2.047 1.199", "Cu -0.962 2.047 -1.199", "Cu 2.047 -0.962 -1.199", "Cu 2.047 -0.962 1.199", "Al -1.896 -1.896 0", "Al 1.087 1.087 2.392", "Al 1.087 1.087 -2.392", "Al -1.921 0.001 2.417", "Al 0.001 -1.921 -2.417", "Al -1.921 0.001 -2.417", "Al 0.001 -1.921 2.417", "Al 3.01 1.091 0", "Al 1.091 3.01 0", "Al 1.106 -3.023 0", "Al -3.023 1.106 0", "Cu -0.951 -3.948 1.2", "Cu -0.951 -3.948 -1.2", "Cu -3.948 -0.951 1.2", "Cu -3.948 -0.951 -1.2", "Cu -0.955 2.042 -3.598", "Cu 2.042 -0.955 -3.598", "Cu -0.955 2.042 3.598", "Cu 2.042 -0.955 3.598", "Al 4.09 -1.912 0", "Al -1.912 4.09 0"]}}, "run_times": ["r²SCAN relaxation of the perfect crystal in our DFT code (6 atoms): 16 s on 8 vCPUs (AMD EPYC).", "r²SCAN relaxations from several starts, without symmetry, in our DFT code, 2 runs (96 atoms): 887 to 1,367 s each on 16 vCPUs (Intel Xeon).", "r²SCAN search for lower electronic states in our DFT code, 2 runs (96 atoms): 323 to 469 s each on 16 vCPUs (AMD EPYC, Intel Xeon 6975P-C).", "PBEsol stresses of the perfect crystal, for its volume, in our DFT code (6 atoms): 25 s on 8 vCPUs (AMD EPYC).", "PBEsol search for lower electronic states in our DFT code, 2 runs (96 atoms): 247 to 257 s each on 16 vCPUs (Intel Xeon 6975P-C).", "RPBE stresses of the perfect crystal, for its volume, in our DFT code (6 atoms): 25 s on 8 vCPUs (AMD EPYC).", "RPBE search for lower electronic states in our DFT code, 2 runs (96 atoms): 290 to 346 s each on 16 vCPUs (AMD EPYC 9755, Intel Xeon 6975P-C).", "r²SCAN relaxation in our DFT code, 2 runs (192 atoms): 212 to 235 s each on 16 vCPUs (Intel Xeon 6975P-C).", "r²SCAN residual resistivity in our DFT code, 6 runs (96 to 192 atoms): 114 to 345 s each on 16 vCPUs (AMD EPYC, Intel Xeon).", "PBEsol residual resistivity in our DFT code, 2 runs (192 atoms): 174 to 249 s each on 16 vCPUs (AMD EPYC).", "RPBE residual resistivity in our DFT code, 2 runs (192 atoms): 334 to 396 s each on 16 vCPUs (Intel Xeon 6975P-C).", "LAK stresses of the perfect crystal, for its volume, in our DFT code (6 atoms): 29 s on 8 vCPUs (AMD EPYC).", "LAK residual resistivity in our DFT code, 2 runs (192 atoms): 185 to 595 s each on 16 vCPUs (AMD EPYC, Intel Xeon).", "r²SCAN single point on the perfect supercell in our DFT code, 2 runs (96 to 192 atoms): 13 to 20 s each on 16 vCPUs (AMD EPYC).", "PBEsol single point on the perfect supercell in our DFT code (192 atoms): 22 s on 16 vCPUs (AMD EPYC).", "RPBE single point on the perfect supercell in our DFT code (192 atoms): 16 s on 16 vCPUs (AMD EPYC).", "r²SCAN stresses of the perfect crystal, for its volume, in our DFT code (6 atoms): 40 s on 8 vCPUs (AMD EPYC)."]}